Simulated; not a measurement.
{"formula": "SrGeN", "space_group": "P4/nmm", "property": "plasma frequency and Fermi velocity", "method": {"name": "r²SCAN", "program": "The DFT code and BoltzTraP2 26.3.1", "known_error": "In our tests on 28 metals, its plasma frequencies missed the measured ones by 13% in the median and were mostly too high, most of all in the magnets Fe and FeSn, at 1.7 and 2.6 times the measured."}, "notes": ["BoltzTraP2 interpolated the bands from 175 irreducible k-points. The sums over the Fermi surface are at 300 K, without spin–orbit coupling. The plasma frequency is Drude's, unscreened. All electrons are taken to have one mean free path λ, which isn't calculated. Correlations that make electrons heavier are left out."], "structure": {"origin_choice": 2, "cell": {"a": 3.874, "c": 7.436}, "sites": [["Sr", "2c", 0.25, 0.25, 0.1643], ["Ge", "2c", 0.25, 0.25, 0.5737], ["N", "2c", 0.25, 0.25, 0.8185]], "relaxed_in": "r²SCAN", "starting_structure": "a calculated one, made by putting other elements into a structure from the Materials Project or the Crystallography Open Database and relaxing it with the learned potential PET-OMat"}, "values": {"plasma_frequency_eV": 5.06, "rms_fermi_velocity_1e5_m_per_s": 9.47, "resistivity_times_mean_free_path_1e-16_ohm_m2": 19.8, "lowest_plasma_frequency_eV": 1.85, "highest_plasma_frequency_eV": 6.05, "resistivity_times_mean_free_path_along_best_axis_1e-16_ohm_m2": 14.1, "resistivity_times_mean_free_path_along_worst_axis_1e-16_ohm_m2": 104}, "ground_state": {"method": "r²SCAN", "program": "dft", "energy_above_hull_meV_per_atom": 56, "magnetic_order": "none"}, "notes_on_the_results": {"notes": ["The plasma frequency is 6.05 eV in the ab plane and 1.85 along c, with a root mean square of 5.06. On their own k-mesh, these sums have 0.20 states per eV and atom at the Fermi level.", "The resistivity times λ is 14.1 × 10⁻¹⁶ Ω m² in the ab plane and 104 along c, with a harmonic mean of 19.8."]}, "run_times": {"this_property": ["r²SCAN single point with band energies, 2 runs (6 atoms, 384 k-points): 9 s (bands at 75 k-points) and 9 s (bands at 175 k-points) on 4 vCPUs (Intel Xeon).", "r²SCAN single point with band energies (6 atoms, 384 k-points, bands at 320 k-points): 11 s on 16 vCPUs (Intel Xeon).", "BoltzTraP2, band interpolation and Boltzmann transport, 2 runs (6 atoms, 2 bands): 5 s (75 irreducible k-points) and 6 s (175 irreducible k-points) on 4 vCPUs (AMD EPYC).", "Together these used 4.9 vCPU-minutes."]}}